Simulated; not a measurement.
{"formula": "Ce3AlVS7", "space_group": "P6_3", "property": "orbital make-up of the electronic states", "method": {"name": "r²SCAN, with Löwdin's projections of the states", "program": "our DFT code", "known_error": "In our tests on 61 crystals, our DFT code and VASP agreed within 0.05 eV on a centre and 1 point on a share nine times in ten, but another choice of orbitals often changes a share by 10 to 60% of itself, and typically moves a centre by 0.1 eV, or by 0.3 for an early metal's d and 0.7 for a metal's p."}, "notes": ["Our DFT code projects the states on free atoms' orbitals, made orthogonal by Löwdin's method, and our own script averages over energy, so counts and shares are approximate.", "A shell's centre is the mean energy of the middle 80% of its filled states, over all its element's atoms, and its marks are the means around their 10% and 90% points. Its count includes its share of the bonds, so a formally empty shell has one too.", "The shares of the highest filled and the lowest empty state are means over any states that are degenerate with them. Those within 0.3 eV can differ, since a flatter band nearby can outweigh that state.", "The rest of the states lies in shells that aren't named, such as most elements' outer s, or in no orbital, as between the atoms. Most metals' empty p shells aren't projected on, so their neighbours' counts and shares take in part of that weight.", "The d shell of Ce is wide enough to take in part of the neighbours' states, so its weight in the filled states can be too high.", "These states are calculated without spin–orbit coupling, which would split Ce 4f.", "The remaining notes are on the crystal's structure and ground state.", "r²SCAN leaves the 4f electron of trivalent Ce at the Fermi level, which can make an insulator a metal. A partly filled 4f shell has several states in r²SCAN, and a calculation can end in one that is up to 0.1 eV per atom above the lowest.", "r²SCAN can choose the wrong magnetic order, or give one to a crystal that really has none."], "caution": "The crystal's structure or ground state is in some doubt; see the notes after the results.", "values": {"filled_shells": {"Ce 5d": {"electrons_per_atom": 1.7, "centre_eV": null, "lower_mark_eV": null, "upper_mark_eV": -2.2}, "Ce 4f": {"electrons_per_atom": 1.2, "centre_eV": -0.27, "lower_mark_eV": -2.6, "upper_mark_eV": 0.0}, "Al 3p": {"electrons_per_atom": 1.6, "centre_eV": null, "lower_mark_eV": null, "upper_mark_eV": -3.1}, "V 3d": {"electrons_per_atom": 3.8, "centre_eV": -1.49, "lower_mark_eV": -4.7, "upper_mark_eV": -0.3}, "S 3p": {"electrons_per_atom": 4.7, "centre_eV": -3.33, "lower_mark_eV": -5.0, "upper_mark_eV": -2.0}}, "shares_within_0.3_eV_of_the_valence_band_top_percent": {"Ce 4f": 86, "V 3d": 9, "S 3p": 3, "Ce 5d": 1, "the rest": 1}, "shares_within_0.3_eV_of_the_conduction_band_bottom_percent": {"Ce 4f": 94, "Ce 5d": 2, "S 3p": 1, "V 3d": 1, "the rest": 1}, "shares_of_the_highest_filled_state_percent": {"Ce 4f": 92, "S 3p": 4, "V 3d": 3}, "shares_of_the_lowest_empty_state_percent": {"Ce 4f": 86, "Ce 5d": 7, "V 3d": 4, "S 3p": 1, "the rest": 2}}, "structure": {"cell": {"a": 10.044, "c": 6.147}, "sites": [["Ce", "6c", 0.1476, 0.3757, 0], ["Al", "2b", "1/3", "2/3", 0.4222], ["V", "2a", 0, 0, 0.3179], ["S", "2b", "1/3", "2/3", 0.7843], ["S", "6c", 0.0928, 0.2293, 0.5703], ["S", "6c", 0.0981, 0.5768, 0.2774]], "relaxed_in": "r²SCAN", "starting_structure": "a calculated one from the Materials Project"}, "ground_state": {"method": "r²SCAN", "program": "our DFT code", "energy_above_hull_meV_per_atom": 0, "magnetic_order": "antiferromagnetic", "kind_of_order_is_decided_in_this_method": false}, "notes_on_the_results": {"notes": ["Part of Ce 5d lies far down, among the s bands, which pull its lower mark down to −12.7 eV, and can pull its centre too, which comes out at −4.59 eV, so neither is given as a value.", "Part of Al 3p lies far down, among the s bands, which pull its lower mark down to −13.0 eV, and can pull its centre too, which comes out at −7.31 eV, so neither is given as a value.", "Energies are from the valence-band top, and states are counted down to −12 eV, or −17 for Ce 5d, Al 3p, V 3d and S 3p. A shell may have gaps between its marks, so its centre is a mean and needn't be a level. Weight in a distant band can pull a mark far out, and the centre too.", "The remaining notes are on the crystal's structure and ground state.", "The magnetic order is undecided, since the lowest states are too close to rank with confidence.", "Beside the open 4f shell of trivalent Ce, the gap in r²SCAN usually opens at the 4f levels, and one of this size was typically a third of HSE06's in our tests."]}, "run_times": {"this_property": ["Our DFT code, r²SCAN single point with density of states (24 atoms, 80 k-points, 441-point k-mesh for the density of states, spin-polarised): 11 min on 16 vCPUs (AMD EPYC)."]}}